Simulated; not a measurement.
{"step": "SiHF* → SiF* + H*", "face": "CsCl-type RuSi(110)", "about": "Part of a network of reactions for the thermal atomic layer deposition of RuSi on itself. The slab was cut from the crystal at rev-vdW-DF2's lattice (a = 2.931 Å), and is 6.3 Å thick, with its lowest 50% of atoms held and Ru and Si outermost. In rev-vdW-DF2 it had the lowest surface energy of 8 endings of 5 low-index faces that aren't polar, each in its smallest cell, at chemical potentials midway between those of the film's equilibria with its two neighbouring solids. In rev-vdW-DF2's tests of this slab with Cl, CO and an adatom, a finer k-mesh than the energies' moved an energy of adsorption by up to 0.03 eV (1.5%), a wider cell (where the site was the same) by 0.02 eV (1.1%), and more held layers by 0.04 eV (2.2%), where the percentages are of those energies' mean size. The film is taken to be this form of the crystal, though it may grow in another, or be amorphous.", "method": "Plane-wave PAW DFT in our DFT code. rev-vdW-DF2 made the structures and vibrations, from starts that learned potentials proposed, and r²SCAN+rVV10, optB88-vdW and RPBE are single points on those structures. optB88-vdW is close kin to rev-vdW-DF2, so their agreement shows little, and RPBE has no dispersion, so it binds large fragments too weakly. A star marks what is adsorbed. Each fragment is alone in its cell on a clean face, where a film that grows is crowded and rough. Energies are electronic, with no zero-point energy unless they say so. The slab is Ru32Si32, with its lowest 32 atoms held, in a cell of 0.97 nm² by 22.5 Å, with a dipole correction. Its k-mesh is 2×2 shifted for structures and 3×3 for energies, which are extrapolated from a Gaussian smearing of 0.2 eV. Each energy had a search for lower electronic states. rev-vdW-DF2's also tested for a magnet, and the other methods have spin only where it found one. Wavenumbers are with the slab held still, so by the reduced mass the stretch of a bond to one of its atoms is too low, by up to about half where that atom is much the lighter. Reactants and products are each at their lowest found, and apart, from runs that aren't among those timed here. Atoms count as bonded within 1.22 times the sum of their covalent radii plus 0.1 Å, and hollows of different stacking aren't told apart.", "search": "The learned potential PET-MAD began 18 scans and 40 guesses with the bonds half made, and refined the lowest, which it also tried at 24 other places. Another learned potential climbed from 32 copies of the lowest tops. DFT tried 3 of the lowest paths, and a lower one may exist. Moves between sites and conformers are taken to be faster than the step. One calculator jumped between all these structures, which is the likely cause of any warning on its trajectory's energy.", "known_errors": ["Against 15 barriers of small molecules on Ru, Rh, Ir and NiAl, derived from measurements (three are those of functionals that match molecular beams, one of them RPBE), the mean absolute error was 0.41 eV (46% of the mean size) in rev-vdW-DF2, 0.50 (55%) in r²SCAN+rVV10, 0.35 (39%) in optB88-vdW and 0.16 (18%) in RPBE. On average rev-vdW-DF2 put the 7 from the gas 0.56 eV (77%) too low, the 5 splittings on the surface 0.29 eV (31%) too low and the 3 recombinations 0.28 eV (22%) too high. In rev-vdW-DF2, 29 differences between them of over 0.2 eV (0.87 on average) were 58% off, and 86% had the right sign. So rev-vdW-DF2 missed our pass mark (0.2 eV and 25%, with differences under 50% off and 85% right in sign). RPBE met it. Trends between faces are barely tested. No measured case had a halogen, a precursor or a large ligand, or was on Mo or a silicide.", "A random 162 steps were searched again on PET-MAD alone, about three times as hard and from another seed. In rev-vdW-DF2 its top was over 0.1 eV lower (about 14% of a typical barrier) in 24, and that much higher in 11. Only 10 of the lower ones were converged saddles that lead to the products, and those were at most 0.5 eV lower.", "As a test of the program alone, VASP made r²SCAN+rVV10 single points on the same structures for 1099 steps of smaller fragments without spin. Its barriers differed from our DFT code's by a mean 0.004 eV (0.6% of their mean size), and by at most 0.03."], "outcome": "The top is a saddle that was converged on DFT's forces, with a negative curvature along its mode. DFT relaxations from its two sides gave the structures before and after it. Those could stop at 0.05 eV/Å, so either may be a shelf and no true minimum.", "top_above_the_reactants_eV": {"r²SCAN+rVV10": 0.63, "optB88-vdW": 0.75, "RPBE": 0.71}, "reaction_energy_eV": {"rev-vdW-DF2": 0.0, "r²SCAN+rVV10": -0.03, "optB88-vdW": 0.1, "RPBE": 0.06, "range": "0.13 eV, of values near zero (0.13 eV without RPBE)", "signs": "too near zero to tell"}, "rates": {"about": "By transition-state theory, at kT/h over the highest in free energy of the top and the two sides, with no tunnelling, diffusion or count of equivalent paths. Where two fragments meet, a constant is per site, and is to be multiplied by both coverages. The adsorbate's atoms vibrate harmonically on a rigid slab, with imaginary modes and those under 50 cm⁻¹ raised to that, which understates the entropy of what is loosely bound.", "°C": [200, 300, 400], "forward": {"rev-vdW-DF2_zero_point_change_to_the_top_eV": -0.08, "rev-vdW-DF2_prefactor_over_the_top_at_300_°C_per_s": "9.3e+12", "log10_rate_constant_per_s": {"rev-vdW-DF2": [6.6, 7.7, 8.6], "r²SCAN+rVV10": [7.1, 8.1, 8.9], "optB88-vdW": [5.7, 7.0, 7.9], "RPBE": [6.1, 7.4, 8.3], "range": [1.4, 1.1, 1.0], "range_without_RPBE": [1.4, 1.1, 1.0]}}, "backward": {"rev-vdW-DF2_zero_point_change_to_the_top_eV": -0.03, "rev-vdW-DF2_prefactor_over_the_top_at_300_°C_per_s": "4.7e+12", "log10_rate_constant_per_s": {"rev-vdW-DF2": [5.8, 7.1, 7.9], "r²SCAN+rVV10": [6.0, 7.2, 8.0], "optB88-vdW": [6.0, 7.2, 8.0], "RPBE": [6.1, 7.2, 8.1], "range": [0.3, 0.1, 0.2], "range_without_RPBE": [0.2, 0.1, 0.1]}}}, "in_rev-vdW-DF2": {"apart": {"SiHF*": "Si to 2 Ru and 1 Si", "SiF*": "Si to 2 Ru and 2 Si", "H*": "H to 1 Ru"}, "along_the_path": {"before": {"eV_against_the_top_on_the_structures_mesh": -0.66, "parting_Si2–H3_Å": 1.5, "bonded": "Si to 2 Ru and 1 Si"}, "top": {"eV_against_the_top_on_the_structures_mesh": 0.0, "parting_Si2–H3_Å": 2.42, "bonded": "Si to 2 Ru and 1 Si; H to 1 Si"}, "after": {"eV_against_the_top_on_the_structures_mesh": -0.69, "parting_Si2–H3_Å": 4.46, "bonded": "Si to 2 Ru and 2 Si; H to 1 Ru"}}, "at_the_top": {"bonds_to_the_slab_Å": {"Si2–Ru(s)": [2.31, 2.31], "Si2–Si(s)": [2.59], "H3–Si(s)": [1.57]}, "own_bonds_Å": {"F1–Si2": 1.6}, "bader_charge_e": -0.09, "bader_charges_e": {"F1": -0.85, "Si2": 1.31, "H3": -0.55}, "work_function_eV": {"clean": 5.14, "with_it": 5.2}, "d_band_centre_of_the_bonded_atoms_when_clean_eV": -1.33, "largest_move_of_a_slab_atom_Å": 0.1, "wavenumbers_cm-1": "360i 67 104 210 264 275 321 874 1681", "structure_Å": "F1 0.00 0.00 3.29; Si2 -0.08 0.06 1.69; H3 1.91 -1.31 1.50; Si(s) 1.51 -1.08 0.00; Ru(s) -1.11 -1.01 -0.07; Ru(s) 0.57 1.38 -0.08"}}, "run_times": ["a search for a fragment's poses with the learned potential PET-MAD (67 atoms): 115 s on 16 vCPUs (AMD EPYC).", "a search for a step's saddles with the learned potential PET-MAD (67 atoms): 567 s on 16 vCPUs (Intel Xeon).", "rev-vdW-DF2 search for a saddle and its ends in our DFT code, with the learned potential PET-MAD choosing the steps, 2 runs (67 atoms): 651 to 1,387 s each on 16 vCPUs (Intel Xeon).", "rev-vdW-DF2 relaxation of a slab in our DFT code (64 atoms): 22 s on 16 vCPUs (AMD EPYC).", "rev-vdW-DF2 single point on a slab in our DFT code, with a search for lower electronic states, 3 runs (64 to 67 atoms): 13 to 132 s each on 16 vCPUs (AMD EPYC).", "r²SCAN+rVV10 single point on a slab in our DFT code, with a search for lower electronic states, 2 runs (64 to 67 atoms): 57 to 118 s each on 16 vCPUs (AMD EPYC, Intel Xeon).", "optB88-vdW single point on a slab in our DFT code, with a search for lower electronic states, 2 runs (64 to 67 atoms): 25 to 30 s each on 16 vCPUs (AMD EPYC).", "RPBE single point on a slab in our DFT code, with a search for lower electronic states, 2 runs (64 to 67 atoms): 15 to 18 s each on 16 vCPUs (AMD EPYC).", "searches for saddles and their ends with a learned potential, and not DFT (67 atoms): 7 s on one shared H100.", "rev-vdW-DF2 force constants of an adsorbate by finite differences in our DFT code (67 atoms): 570 s on 16 vCPUs (Intel Xeon)."]}